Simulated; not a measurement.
{"series": "On surfaces of HfF₄, TiCl₄ hands one Cl to a metal atom, and leaves with one of the surface's halogen atoms", "what_changes": "the face or the site", "about": "These values are gathered from the members' own records, and the series may have further members that aren't given here. A pair of members is compared in the methods that have both. The methods disagree on it if two put it in opposite orders, each by more than any stated margin, and it's otherwise too close to tell if one is within that margin. Signs are counted likewise. A percentage is null where the mean size is within the margin. Agreement between methods doesn't show that they're right.", "quantities": [{"quantity": "the barrier from the lowest earlier minimum on the surface to the saddle, in eV", "methods_and_checks": ["A model of a step in thermal atomic layer etching. Materials and reagents are varied systematically, so this pair needn't be a known or workable etch. A star marks what is bound to the surface. Each gas is the one written molecule, though some would condense or form dimers, as those of Al and Ga do strongly. Plane-wave PAW DFT on slabs in the DFT code, with no zero-point terms. A learned potential proposed the structures, r²SCAN+rVV10 converged them, and any other method is a single point on those. This sort missed our check against the temperatures at which chlorosilanes begin to exchange Cl for F on fluoride powders, which tests only an order. Over 14 cases, the path's highest point over the free reagent in r²SCAN+rVV10 put 16 of 22 like pairs (73%) in the measured order, where the mark was 75% and chance gives 50%. No other reagent or sort of surface was tested. Si(CH₃)₄, which doesn't react, lay above SiCl₄ on 5 of the 5 fluorides that have both values, where the mark was 5 of 6. No single step's measured barrier was found. RPBE has no dispersion term, so can put a state that dispersion binds, as it does a large adsorbed molecule, far too high. The methods' agreement is therefore also counted without it. A search with twice the effort and another seed led DFT to a highest saddle or a product over 0.1 eV lower in 8 of 28 repeated cases (by up to 1.19 eV), and to another sort of outcome in 3. On bare oxides alone, it found a lower one in 4 of 7. "], "members": [{"member": "HfF₄(100)", "note": "F* + TiCl₄ → Cl* + TiFCl₃. Ti goes to a terminal F of the same Hf atom. The Ti–F bond is already made at the path's start, and its forming may have a barrier. In r²SCAN+rVV10 this path's own products lie 0.6 eV above the saddle. Its own record lists a doubt. Its saddle is very loose, or another motion's.", "r²SCAN+rVV10": 0.44, "HSE06-D3(BJ)": 0.41, "rev-vdW-DF2": 0.35, "RPBE": 0.26, "ωB97M-V": 0.4}, {"member": "HfF₄(100) with one added HfF₄ unit", "note": "F* + TiCl₄ → Cl* + TiFCl₃. Ti goes to a terminal F of the same Hf atom. The Ti–F bond is already made at the path's start, and its forming may have a barrier. In r²SCAN+rVV10 this path's own products lie 1.0 eV above the saddle. Its starting surface lies 0.1 eV above its lowest form.", "r²SCAN+rVV10": 0.17, "HSE06-D3(BJ)": 0.07, "rev-vdW-DF2": 0.1, "RPBE": -0.12, "ωB97M-V": 0.16}, {"member": "amorphous HfF₄", "note": "F* + TiCl₄ → Cl* + TiFCl₃. Ti goes to a terminal F of the same Hf atom. The Ti–F bond is already made at the path's start, and its forming may have a barrier. In r²SCAN+rVV10 this path's own products lie 0.7 eV above the saddle. Its own record lists a doubt.", "r²SCAN+rVV10": 0.16, "HSE06-D3(BJ)": 0.11, "rev-vdW-DF2": 0.08, "RPBE": -0.16, "ωB97M-V": 0.1}], "agreement": {"margin": 0.03, "all methods but RPBE": {"on_each_member's_sign": {"agree": 3, "disagree": 0}, "on_each_pair's_order": {"agree": 2, "disagree": 1}}, "all methods": {"on_each_member's_sign": {"agree": 1, "disagree": 2}, "on_each_pair's_order": {"agree": 2, "disagree": 1}}, "HSE06-D3(BJ) against r²SCAN+rVV10": {"on_each_member's_sign": {"agree": 3, "disagree": 0}, "on_each_pair's_order": {"agree": 2, "disagree": 0, "too_close_to_tell": 1}, "mean_difference": -0.06, "mean_absolute_difference_as_percent_of_the_mean_size": 23.4, "mean_absolute_difference_in_changes_between_members_as_percent_of_their_mean_size": 25.0}, "rev-vdW-DF2 against r²SCAN+rVV10": {"on_each_member's_sign": {"agree": 3, "disagree": 0}, "on_each_pair's_order": {"agree": 2, "disagree": 0, "too_close_to_tell": 1}, "mean_difference": -0.08, "mean_absolute_difference_as_percent_of_the_mean_size": 31.2, "mean_absolute_difference_in_changes_between_members_as_percent_of_their_mean_size": 7.1}, "ωB97M-V against r²SCAN+rVV10": {"on_each_member's_sign": {"agree": 3, "disagree": 0}, "on_each_pair's_order": {"agree": 2, "disagree": 0, "too_close_to_tell": 1}, "mean_difference": -0.0367, "mean_absolute_difference_as_percent_of_the_mean_size": 14.3, "mean_absolute_difference_in_changes_between_members_as_percent_of_their_mean_size": 17.9}, "RPBE against r²SCAN+rVV10": {"on_each_member's_sign": {"agree": 1, "disagree": 2}, "on_each_pair's_order": {"agree": 2, "disagree": 0, "too_close_to_tell": 1}, "mean_difference": -0.263, "mean_absolute_difference_as_percent_of_the_mean_size": 102.6, "mean_absolute_difference_in_changes_between_members_as_percent_of_their_mean_size": 50.0}}}, {"quantity": "the largest rise on the whole way from the reactants to the products, any desorption included, in eV", "methods_and_checks": ["A model of a step in thermal atomic layer etching. Materials and reagents are varied systematically, so this pair needn't be a known or workable etch. A star marks what is bound to the surface. Each gas is the one written molecule, though some would condense or form dimers, as those of Al and Ga do strongly. Plane-wave PAW DFT on slabs in the DFT code, with no zero-point terms. A learned potential proposed the structures, r²SCAN+rVV10 converged them, and any other method is a single point on those. This sort missed our check against the temperatures at which chlorosilanes begin to exchange Cl for F on fluoride powders, which tests only an order. Over 14 cases, the path's highest point over the free reagent in r²SCAN+rVV10 put 16 of 22 like pairs (73%) in the measured order, where the mark was 75% and chance gives 50%. No other reagent or sort of surface was tested. Si(CH₃)₄, which doesn't react, lay above SiCl₄ on 5 of the 5 fluorides that have both values, where the mark was 5 of 6. No single step's measured barrier was found. RPBE has no dispersion term, so can put a state that dispersion binds, as it does a large adsorbed molecule, far too high. The methods' agreement is therefore also counted without it. A search with twice the effort and another seed led DFT to a highest saddle or a product over 0.1 eV lower in 8 of 28 repeated cases (by up to 1.19 eV), and to another sort of outcome in 3. On bare oxides alone, it found a lower one in 4 of 7. "], "members": [{"member": "HfF₄(100)", "note": "F* + TiCl₄ → Cl* + TiFCl₃. Ti goes to a terminal F of the same Hf atom. The Ti–F bond is already made at the path's start, and its forming may have a barrier. In r²SCAN+rVV10 this path's own products lie 0.6 eV above the saddle. Its own record lists a doubt.", "r²SCAN+rVV10": 1.07, "HSE06-D3(BJ)": 0.98, "rev-vdW-DF2": 0.64, "RPBE": 0.96, "ωB97M-V": 1.01}, {"member": "HfF₄(100) with one added HfF₄ unit", "note": "F* + TiCl₄ → Cl* + TiFCl₃. Ti goes to a terminal F of the same Hf atom. The Ti–F bond is already made at the path's start, and its forming may have a barrier. In r²SCAN+rVV10 this path's own products lie 1.0 eV above the saddle. Its starting surface lies 0.1 eV above its lowest form.", "r²SCAN+rVV10": 1.2, "HSE06-D3(BJ)": 1.09, "rev-vdW-DF2": 0.79, "RPBE": 0.64, "ωB97M-V": 1.17}, {"member": "amorphous HfF₄", "note": "F* + TiCl₄ → Cl* + TiFCl₃. Ti goes to a terminal F of the same Hf atom. The Ti–F bond is already made at the path's start, and its forming may have a barrier. In r²SCAN+rVV10 this path's own products lie 0.7 eV above the saddle. In r²SCAN+rVV10 it is the leaving molecule's desorption (with any later settling of the surface), after the exchange, from the most strongly bound state that a separate search found, into which no path was calculated. Along the path alone it's 0.89 eV. Its own record lists a doubt.", "r²SCAN+rVV10": 1.07, "HSE06-D3(BJ)": 0.93, "rev-vdW-DF2": 0.65, "RPBE": 0.54, "ωB97M-V": 1.07}], "agreement": {"margin": 0.03, "all methods but RPBE": {"on_each_member's_sign": {"agree": 3, "disagree": 0}, "on_each_pair's_order": {"agree": 2, "disagree": 1}}, "all methods": {"on_each_member's_sign": {"agree": 3, "disagree": 0}, "on_each_pair's_order": {"agree": 1, "disagree": 2}}, "HSE06-D3(BJ) against r²SCAN+rVV10": {"on_each_member's_sign": {"agree": 3, "disagree": 0}, "on_each_pair's_order": {"agree": 2, "disagree": 0, "too_close_to_tell": 1}, "mean_difference": -0.113, "mean_absolute_difference_as_percent_of_the_mean_size": 10.2, "mean_absolute_difference_in_changes_between_members_as_percent_of_their_mean_size": 38.5}, "rev-vdW-DF2 against r²SCAN+rVV10": {"on_each_member's_sign": {"agree": 3, "disagree": 0}, "on_each_pair's_order": {"agree": 2, "disagree": 0, "too_close_to_tell": 1}, "mean_difference": -0.42, "mean_absolute_difference_as_percent_of_the_mean_size": 37.7, "mean_absolute_difference_in_changes_between_members_as_percent_of_their_mean_size": 15.4}, "ωB97M-V against r²SCAN+rVV10": {"on_each_member's_sign": {"agree": 3, "disagree": 0}, "on_each_pair's_order": {"agree": 2, "disagree": 0, "too_close_to_tell": 1}, "mean_difference": -0.03, "mean_absolute_difference_as_percent_of_the_mean_size": 2.7, "mean_absolute_difference_in_changes_between_members_as_percent_of_their_mean_size": 46.2}, "RPBE against r²SCAN+rVV10": {"on_each_member's_sign": {"agree": 3, "disagree": 0}, "on_each_pair's_order": {"agree": 1, "disagree": 1, "too_close_to_tell": 1}, "mean_difference": -0.4, "mean_absolute_difference_as_percent_of_the_mean_size": 35.9, "mean_absolute_difference_in_changes_between_members_as_percent_of_their_mean_size": 346.2}}}, {"quantity": "the saddle's energy from the gas, in eV", "methods_and_checks": ["A model of a step in thermal atomic layer etching. Materials and reagents are varied systematically, so this pair needn't be a known or workable etch. A star marks what is bound to the surface. Each gas is the one written molecule, though some would condense or form dimers, as those of Al and Ga do strongly. Plane-wave PAW DFT on slabs in the DFT code, with no zero-point terms. A learned potential proposed the structures, r²SCAN+rVV10 converged them, and any other method is a single point on those. This sort missed our check against the temperatures at which chlorosilanes begin to exchange Cl for F on fluoride powders, which tests only an order. Over 14 cases, the path's highest point over the free reagent in r²SCAN+rVV10 put 16 of 22 like pairs (73%) in the measured order, where the mark was 75% and chance gives 50%. No other reagent or sort of surface was tested. Si(CH₃)₄, which doesn't react, lay above SiCl₄ on 5 of the 5 fluorides that have both values, where the mark was 5 of 6. No single step's measured barrier was found. RPBE has no dispersion term, so can put a state that dispersion binds, as it does a large adsorbed molecule, far too high. The methods' agreement is therefore also counted without it. A search with twice the effort and another seed led DFT to a highest saddle or a product over 0.1 eV lower in 8 of 28 repeated cases (by up to 1.19 eV), and to another sort of outcome in 3. On bare oxides alone, it found a lower one in 4 of 7. "], "members": [{"member": "HfF₄(100)", "note": "F* + TiCl₄ → Cl* + TiFCl₃. Ti goes to a terminal F of the same Hf atom. The Ti–F bond is already made at the path's start, and its forming may have a barrier. In r²SCAN+rVV10 this path's own products lie 0.6 eV above the saddle. Its own record lists a doubt. Its saddle is very loose, or another motion's.", "r²SCAN+rVV10": -0.6, "HSE06-D3(BJ)": -0.57, "rev-vdW-DF2": -0.25, "RPBE": 0.96, "ωB97M-V": -0.63}, {"member": "HfF₄(100) with one added HfF₄ unit", "note": "F* + TiCl₄ → Cl* + TiFCl₃. Ti goes to a terminal F of the same Hf atom. The Ti–F bond is already made at the path's start, and its forming may have a barrier. In r²SCAN+rVV10 this path's own products lie 1.0 eV above the saddle. Its starting surface lies 0.1 eV above its lowest form.", "r²SCAN+rVV10": -0.98, "HSE06-D3(BJ)": -0.97, "rev-vdW-DF2": -0.62, "RPBE": 0.52, "ωB97M-V": -1.0}, {"member": "amorphous HfF₄", "note": "F* + TiCl₄ → Cl* + TiFCl₃. Ti goes to a terminal F of the same Hf atom. The Ti–F bond is already made at the path's start, and its forming may have a barrier. In r²SCAN+rVV10 this path's own products lie 0.7 eV above the saddle. Its own record lists a doubt.", "r²SCAN+rVV10": -0.76, "HSE06-D3(BJ)": -0.77, "rev-vdW-DF2": -0.5, "RPBE": 0.38, "ωB97M-V": -0.78}], "agreement": {"margin": 0.03, "all methods but RPBE": {"on_each_member's_sign": {"agree": 3, "disagree": 0}, "on_each_pair's_order": {"agree": 3, "disagree": 0}}, "all methods": {"on_each_member's_sign": {"agree": 0, "disagree": 3}, "on_each_pair's_order": {"agree": 2, "disagree": 1}}, "HSE06-D3(BJ) against r²SCAN+rVV10": {"on_each_member's_sign": {"agree": 3, "disagree": 0}, "on_each_pair's_order": {"agree": 3, "disagree": 0}, "mean_difference": 0.01, "mean_absolute_difference_as_percent_of_the_mean_size": 2.1, "mean_absolute_difference_in_changes_between_members_as_percent_of_their_mean_size": 10.5}, "rev-vdW-DF2 against r²SCAN+rVV10": {"on_each_member's_sign": {"agree": 3, "disagree": 0}, "on_each_pair's_order": {"agree": 3, "disagree": 0}, "mean_difference": 0.323, "mean_absolute_difference_as_percent_of_the_mean_size": 41.5, "mean_absolute_difference_in_changes_between_members_as_percent_of_their_mean_size": 26.3}, "ωB97M-V against r²SCAN+rVV10": {"on_each_member's_sign": {"agree": 3, "disagree": 0}, "on_each_pair's_order": {"agree": 3, "disagree": 0}, "mean_difference": -0.0233, "mean_absolute_difference_as_percent_of_the_mean_size": 3.0, "mean_absolute_difference_in_changes_between_members_as_percent_of_their_mean_size": 2.6}, "RPBE against r²SCAN+rVV10": {"on_each_member's_sign": {"agree": 0, "disagree": 3}, "on_each_pair's_order": {"agree": 2, "disagree": 1}, "mean_difference": 1.4, "mean_absolute_difference_as_percent_of_the_mean_size": 179.5, "mean_absolute_difference_in_changes_between_members_as_percent_of_their_mean_size": 110.5}}}, {"quantity": "the adsorption energy, in eV", "methods_and_checks": ["A model of a step in thermal atomic layer etching. Materials and reagents are varied systematically, so this pair needn't be a known or workable etch. A star marks what is bound to the surface. Each gas is the one written molecule, though some would condense or form dimers, as those of Al and Ga do strongly. Plane-wave PAW DFT on slabs in the DFT code, with no zero-point terms. A learned potential proposed the structures, r²SCAN+rVV10 converged them, and any other method is a single point on those. This sort missed our check against the temperatures at which chlorosilanes begin to exchange Cl for F on fluoride powders, which tests only an order. Over 14 cases, the path's highest point over the free reagent in r²SCAN+rVV10 put 16 of 22 like pairs (73%) in the measured order, where the mark was 75% and chance gives 50%. No other reagent or sort of surface was tested. Si(CH₃)₄, which doesn't react, lay above SiCl₄ on 5 of the 5 fluorides that have both values, where the mark was 5 of 6. No single step's measured barrier was found. RPBE has no dispersion term, so can put a state that dispersion binds, as it does a large adsorbed molecule, far too high. The methods' agreement is therefore also counted without it. A search with twice the effort and another seed led DFT to a highest saddle or a product over 0.1 eV lower in 8 of 28 repeated cases (by up to 1.19 eV), and to another sort of outcome in 3. On bare oxides alone, it found a lower one in 4 of 7. "], "members": [{"member": "HfF₄(100)", "note": "F* + TiCl₄ → Cl* + TiFCl₃. The gas is bound as an adduct, by its Ti to the surface's F. A ligand has all but passed to the surface. Its own record lists a doubt.", "r²SCAN+rVV10": -1.04, "HSE06-D3(BJ)": -0.97, "rev-vdW-DF2": -0.6, "RPBE": 0.7, "ωB97M-V": -1.02}, {"member": "HfF₄(100) with one added HfF₄ unit", "note": "F* + TiCl₄ → Cl* + TiFCl₃. The gas is bound as an adduct, by its Ti to the surface's F. Its starting surface lies 0.1 eV above its lowest form.", "r²SCAN+rVV10": -1.15, "HSE06-D3(BJ)": -1.04, "rev-vdW-DF2": -0.72, "RPBE": 0.64, "ωB97M-V": -1.16}, {"member": "amorphous HfF₄", "note": "F* + TiCl₄ → Cl* + TiFCl₃. The gas is bound as an adduct, by its Ti to the surface's F. Its own record lists a doubt.", "r²SCAN+rVV10": -0.92, "HSE06-D3(BJ)": -0.87, "rev-vdW-DF2": -0.58, "RPBE": 0.54, "ωB97M-V": -0.89}], "agreement": {"margin": 0.03, "all methods but RPBE": {"on_each_member's_sign": {"agree": 3, "disagree": 0}, "on_each_pair's_order": {"agree": 2, "disagree": 0, "too_close_to_tell": 1}}, "all methods": {"on_each_member's_sign": {"agree": 0, "disagree": 3}, "on_each_pair's_order": {"agree": 1, "disagree": 2}}, "HSE06-D3(BJ) against r²SCAN+rVV10": {"on_each_member's_sign": {"agree": 3, "disagree": 0}, "on_each_pair's_order": {"agree": 3, "disagree": 0}, "mean_difference": 0.0767, "mean_absolute_difference_as_percent_of_the_mean_size": 7.4, "mean_absolute_difference_in_changes_between_members_as_percent_of_their_mean_size": 26.1}, "rev-vdW-DF2 against r²SCAN+rVV10": {"on_each_member's_sign": {"agree": 3, "disagree": 0}, "on_each_pair's_order": {"agree": 2, "disagree": 0, "too_close_to_tell": 1}, "mean_difference": 0.403, "mean_absolute_difference_as_percent_of_the_mean_size": 38.9, "mean_absolute_difference_in_changes_between_members_as_percent_of_their_mean_size": 43.5}, "ωB97M-V against r²SCAN+rVV10": {"on_each_member's_sign": {"agree": 3, "disagree": 0}, "on_each_pair's_order": {"agree": 3, "disagree": 0}, "mean_difference": 0.0133, "mean_absolute_difference_as_percent_of_the_mean_size": 1.9, "mean_absolute_difference_in_changes_between_members_as_percent_of_their_mean_size": 17.4}, "RPBE against r²SCAN+rVV10": {"on_each_member's_sign": {"agree": 0, "disagree": 3}, "on_each_pair's_order": {"agree": 1, "disagree": 2}, "mean_difference": 1.66, "mean_absolute_difference_as_percent_of_the_mean_size": 160.5, "mean_absolute_difference_in_changes_between_members_as_percent_of_their_mean_size": 143.5}}}, {"quantity": "the reaction energy, in eV", "methods_and_checks": ["A model of a step in thermal atomic layer etching. Materials and reagents are varied systematically, so this pair needn't be a known or workable etch. A star marks what is bound to the surface. Each gas is the one written molecule, though some would condense or form dimers, as those of Al and Ga do strongly. Plane-wave PAW DFT on slabs in the DFT code, with no zero-point terms. A learned potential proposed the structures, r²SCAN+rVV10 converged them, and any other method is a single point on those. This sort missed our check against the temperatures at which chlorosilanes begin to exchange Cl for F on fluoride powders, which tests only an order. Over 14 cases, the path's highest point over the free reagent in r²SCAN+rVV10 put 16 of 22 like pairs (73%) in the measured order, where the mark was 75% and chance gives 50%. No other reagent or sort of surface was tested. Si(CH₃)₄, which doesn't react, lay above SiCl₄ on 5 of the 5 fluorides that have both values, where the mark was 5 of 6. No single step's measured barrier was found. RPBE has no dispersion term, so can put a state that dispersion binds, as it does a large adsorbed molecule, far too high. The methods' agreement is therefore also counted without it. A search with twice the effort and another seed led DFT to a highest saddle or a product over 0.1 eV lower in 8 of 28 repeated cases (by up to 1.19 eV), and to another sort of outcome in 3. On bare oxides alone, it found a lower one in 4 of 7. "], "members": [{"member": "HfF₄(100)", "note": "F* + TiCl₄ → Cl* + TiFCl₃. Its own record lists a doubt.", "r²SCAN+rVV10": 0.02, "HSE06-D3(BJ)": 0.01, "rev-vdW-DF2": 0.05, "RPBE": 0.11, "ωB97M-V": -0.02}, {"member": "HfF₄(100) with one added HfF₄ unit", "note": "F* + TiCl₄ → Cl* + TiFCl₃. The surfaces before and after are each in the lowest form that was found with the ligand on that atom, and not the path's own. Any moves count from a rebuilt surface, 0.09 eV below the prepared one in r²SCAN+rVV10, in which the Hf atom has 6 F as neighbours. r²SCAN+rVV10 chose those forms, and in rev-vdW-DF2, RPBE and HSE06-D3(BJ) the path's own starting surface is lower, and in rev-vdW-DF2 and RPBE the path's own product is lower.", "r²SCAN+rVV10": 0.01, "rev-vdW-DF2": 0.04, "RPBE": 0.04, "HSE06-D3(BJ)": 0.0, "ωB97M-V": -0.02}, {"member": "amorphous HfF₄", "note": "F* + TiCl₄ → Cl* + TiFCl₃. Its own record lists a doubt.", "r²SCAN+rVV10": -0.03, "HSE06-D3(BJ)": -0.04, "rev-vdW-DF2": 0.01, "RPBE": 0.08, "ωB97M-V": -0.07}], "agreement": {"margin": 0.03, "all methods but RPBE": {"on_each_member's_sign": {"agree": 0, "disagree": 0, "too_close_to_tell": 3}, "on_each_pair's_order": {"agree": 1, "disagree": 0, "too_close_to_tell": 2}}, "all methods": {"on_each_member's_sign": {"agree": 0, "disagree": 1, "too_close_to_tell": 2}, "on_each_pair's_order": {"agree": 0, "disagree": 1, "too_close_to_tell": 2}}, "HSE06-D3(BJ) against r²SCAN+rVV10": {"on_each_member's_sign": {"agree": 0, "disagree": 0, "too_close_to_tell": 3}, "on_each_pair's_order": {"agree": 2, "disagree": 0, "too_close_to_tell": 1}, "mean_difference": -0.01, "mean_absolute_difference_as_percent_of_the_mean_size": null, "mean_absolute_difference_in_changes_between_members_as_percent_of_their_mean_size": 0.0}, "rev-vdW-DF2 against r²SCAN+rVV10": {"on_each_member's_sign": {"agree": 0, "disagree": 0, "too_close_to_tell": 3}, "on_each_pair's_order": {"agree": 1, "disagree": 0, "too_close_to_tell": 2}, "mean_difference": 0.0333, "mean_absolute_difference_as_percent_of_the_mean_size": null, "mean_absolute_difference_in_changes_between_members_as_percent_of_their_mean_size": 20.0}, "ωB97M-V against r²SCAN+rVV10": {"on_each_member's_sign": {"agree": 0, "disagree": 0, "too_close_to_tell": 3}, "on_each_pair's_order": {"agree": 2, "disagree": 0, "too_close_to_tell": 1}, "mean_difference": -0.0367, "mean_absolute_difference_as_percent_of_the_mean_size": null, "mean_absolute_difference_in_changes_between_members_as_percent_of_their_mean_size": 20.0}, "RPBE against r²SCAN+rVV10": {"on_each_member's_sign": {"agree": 0, "disagree": 0, "too_close_to_tell": 3}, "on_each_pair's_order": {"agree": 0, "disagree": 1, "too_close_to_tell": 2}, "mean_difference": 0.0767, "mean_absolute_difference_as_percent_of_the_mean_size": null, "mean_absolute_difference_in_changes_between_members_as_percent_of_their_mean_size": 160.0}}}]}